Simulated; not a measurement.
{"formula": "La2YScSe6", "space_group": "P2_1/c", "property": "refractive index and optical absorption", "method": {"name": "r²SCAN+rVV10 by independent particles, moved to HSE06's gap, without excitons, local fields, phonons or spin–orbit coupling", "program": "dft", "known_error": "In our tests on 54 crystals with direct gaps over 1.2 eV, it missed the refractive index measured below the gap by 3% on average, while Abbe numbers were about a quarter too high, and absorption near the edge was often only half the measured."}, "notes": ["r²SCAN+rVV10 misplaces the f levels of La, so the transitions from or to them are unreliable.", "The onsets share the error of HSE06's gap. In our tests on 150 semiconductors to which it gave 1 to 4 eV, HSE06 missed the measured gap by 0.3 eV on average, and was up to about 1 eV too narrow in ionic ones.", "The remaining notes are on the crystal's structure and ground state.", "The gap in r²SCAN+rVV10 is typically 20 to 30% too narrow, by our tests."], "caution": "Some of these results are doubtful; see the notes after them.", "values": {"refractive_index_at_long_wavelengths": 2.68, "electronic_permittivity": 7.2, "refractive_index_at_589_nm": 2.94, "refractive_index_at_589_nm_by_polarisation": {"at 52° from a": 2.9, "at 19° from c": 2.91, "along b": 3.01}, "birefringence_at_long_wavelengths": 0.069, "birefringence_at_589_nm": 0.106, "abbe_number": null, "onset_of_direct_absorption_at_1_per_μm_eV": 2.69, "onset_above_band_gap_eV": 0.2, "onset_of_direct_absorption_at_10_per_μm_eV": 3.03, "direct_absorption_at_589_nm_per_μm": 0, "efficiency_of_an_ideal_solar_cell_0.5_μm_thick_by_direct_absorption_percent": 9.2}, "structure": {"cell": {"a": 6.877, "b": 7.649, "c": 12.235, "beta": 123.53}, "sites": [["La", "4e", 0.2924, 0.1023, 0.752], ["Y", "2a", 0, 0, 0], ["Sc", "2d", 0.5, 0, 0.5], ["Se", "4e", 0.1214, 0.041, 0.2575], ["Se", "4e", 0.2432, 0.6792, 0.0643], ["Se", "4e", 0.3993, 0.1901, 0.0654]], "relaxed_in": "r²SCAN+rVV10", "starting_structure": "a calculated one from the Alexandria database"}, "ground_state": {"method": "r²SCAN+rVV10", "program": "dft", "energy_above_hull_meV_per_atom": 15, "magnetic_order": "none"}, "notes_on_the_results": {"notes": ["Every transition is moved up by 0.62 eV, which makes the least direct gap 2.49 eV, as in HSE06. That is also its band gap.", "The transition across r²SCAN+rVV10's least direct gap, at Γ, is weak: its Kane energy 2|p|²/m is 0.32 eV, as a mean over polarisations. The first transition at that point whose mean Kane energy is 1 eV or more lies 0.45 eV higher.", "Some polarisation reaches 1 per μm at 2.58 eV, and at 2.81 eV all of them do, a spread of 0.23 eV. The first polarisation lies along b and the last nearly perpendicular to the bc plane, 90° apart.", "Up to 9 eV, the mean ε₂, smoothed by 0.1 eV, has a peak of 10 at 4.2 eV.", "The mean index rises by 0.2796 from 656 to 486 nm, for an Abbe number of 6.9, which doesn't count, since the crystal absorbs at or near those wavelengths.", "Sunlight (AM1.5G) offers 6.3 mA/cm² above the band gap of 2.49 eV, of which a film 500 nm thick on a mirror, with no reflection at its front, absorbs 4.6. With only the radiative loss of a perfect absorber with that gap, a film's efficiency would be 9.2%.", "Spin–orbit coupling, which is left out, narrows the band gap by 0.09 eV, and may move the onsets by as much."]}, "run_times": {"this_property": ["HSE06 single point with band energies (20 atoms, 24 k-points, bands at 4 k-points): 41 s on 32 vCPUs (AMD EPYC).", "r²SCAN+rVV10 single point with independent-particle optics (20 atoms, 36 k-points, 18-point k-mesh for the optics, 304 bands, k·p interpolation between the k-points): 60 s on 16 vCPUs (AMD EPYC).", "r²SCAN+rVV10 single point with independent-particle optics (20 atoms, 36 k-points, 1 k-point for the optics, 104 empty bands): 30 s on 16 vCPUs (AMD EPYC).", "Together these used 46 vCPU-minutes."]}}